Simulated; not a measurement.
{"material": "amorphous SiO₂/largely crystalline HfO₂ with an oxide layer of 50% Cs and 50% Nb", "family": "dipole layers between amorphous silica and largely crystalline hafnia", "design": {"dopant": "Cs", "codopant": "Nb", "share": 50}, "added_cations_1e14_per_cm2": {"Cs": 3.63, "Nb": 3.63}, "method": "Learned potentials made this structure. NEP89 quenched the two films, and PET-MAD relaxed them, and then, with every mass set to 25 u, melted the middle of the stack at 5000 K, held it at 3200 K for 4.5 ps, cooled it to 1400 K in 9 ps and then to 100 K, and relaxed it. r²SCAN at 500 eV (PAW, Γ point, dipole correction) then relaxed it for up to 12 steps, towards 0.12 eV/Å. Atoms tagged 0 stayed where the potentials put them, and those tagged 2 moved as one body. The undoped stacks' and crystalline oxides' values were calculated beforehand in the DFT code, with the same PAW files. A threshold shift is the vacuum step of a blank, which is the same stack with a layer of HfO₂, less this stack's.", "check_against_measurements": "This method missed its check: for six elements, differences between mean shifts were 0.32 V off, where 0.25 was allowed and predicting no change gives 0.44. That supports a large change's direction, and not its size. The other quantities are unchecked. No measured shift was compared for Cs. No measured shift was compared for Nb.", "limits": "There is no silicon channel, gate metal or fixed charge, and the layer was put at the interface by hand. The potentials have no explicit long-range electrostatics. PET-MAD's energies favour large dipoles more than r²SCAN's do, so it probably exaggerates differences between layers. The slab's free faces can set its gap. The melt's height is fixed by an assumed volume for each oxide, which the added thickness mostly repeats.", "note": "This is one small glass. Its step scatters from glass to glass by 0.6 to 1.2 V, depending on the layer, so only the mean of many is a prediction. A state's shares are as the DFT code divides it among the atoms, and another division would give other shares.", "zero_of_the_shifts": "The blank only adds HfO₂ to HfO₂, which should shift nothing, yet its vacuum step lies 0.26 ± 0.05 V from that of the stack with no layer, for an unknown cause. So the zero of these shifts is unsure by about that much, and those from the blank were mostly more negative than the measured ones.", "threshold_shift_of_all_cells_V": {"mean": -1.12, "standard_error": 0.103, "cells": 126, "mean_from_the_stack_with_no_layer": -0.86}, "r2SCAN": {"vacuum_step_hafnia_less_silica_eV": 0.114, "slab_gap_eV": 3.825, "highest_filled_state_shares": {"O": 0.95, "Si": 0.0, "Hf": 0.04, "Nb": 0.01, "Cs": 0.0}, "lowest_empty_state_shares": {"O": 0.35, "Si": 0.01, "Hf": 0.05, "Nb": 0.59, "Cs": 0.01}, "threshold_shift_V": -1.739, "largest_force_left_eV_per_angstrom": 0.111, "dopants": {"Cs": {"effective_coordination_number": 7.39, "oxygen_bond_angstrom": 3.196, "share_of_its_oxygens_on_Si": 0.4, "share_of_its_oxygens_on_Hf": 0.44}, "Nb": {"effective_coordination_number": 4.39, "oxygen_bond_angstrom": 1.914, "share_of_its_oxygens_on_Si": 0.06, "share_of_its_oxygens_on_Hf": 0.72}}, "Si_O_Si_bridges": 48, "oxygens_on_one_Si": 1, "O_O_bonds": 0}, "structure_from_the_learned_potentials": {"cell_angstrom": [10.5, 10.5, 30.0], "elements": "O Si O O O O O O O O O O O Si Si Si O O Si Si O O O O Si Si O Si Si O Si O Si O O O O Si O Si Si O O O Si O O O O O Si O O O O O O O Si O Si O Si O O Si Si Si Si O O O O Hf O O O Hf O O O Hf O O Hf O O Hf Hf O O Hf O O O O Hf O O O O Hf Hf O Hf O Hf Hf O Hf O O O Hf O O Hf O O Hf O O O Hf Hf O Hf O O O O Hf Hf O O Hf O O O O O Hf O O Nb O O Cs Nb O O Nb Cs O O O Cs O O O Nb O Cs O", "tags": "10011000111011110011001000001110011011000111110101101001111000011100110012112122211122112221111112212122222121121222112122112111221221122111222111111111111111111111", "positions_angstrom": [[7.632, 8.934, 11.992], [8.002, 7.991, 5.947], [7.133, 3.147, 7.318], [7.882, 6.592, 9.409], [0.972, 5.673, 10.328], [8.863, 3.274, 5.41], [6.727, 7.056, 5.56], [1.797, 2.548, 8.397], [9.757, 7.159, 11.892], [4.359, 5.332, 12.655], [3.203, 6.689, 10.983], [3.029, 1.208, 6.483], [10.193, 9.789, 12.037], [6.42, 10.008, 11.627], [9.827, 3.164, 11.676], [3.148, 6.546, 12.77], [7.755, 9.486, 5.285], [6.931, 1.698, 5.061], [4.747, 4.57, 11.255], [3.458, 9.472, 11.998], [6.109, 5.636, 7.693], [7.339, 0.576, 7.421], [10.284, 3.224, 10.142], [2.779, 5.827, 8.299], [5.842, 5.8, 6.106], [6.678, 1.872, 8.188], [9.803, 2.257, 7.866], [6.895, 0.259, 5.863], [4.774, 9.099, 9.377], [1.556, 6.145, 12.872], [0.361, 5.941, 11.822], [10.271, 7.116, 8.078], [10.006, 3.238, 6.547], [5.006, 9.886, 12.451], [5.548, 3.196, 11.685], [5.298, 10.439, 5.865], [5.838, 5.35, 10.346], [6.904, 2.397, 11.29], [10.113, 4.796, 6.993], [2.876, 5.554, 6.699], [8.895, 7.682, 8.736], [7.07, 2.157, 9.71], [8.224, 3.124, 11.871], [6.031, 9.918, 10.052], [9.188, 8.636, 11.481], [0.147, 1.868, 12.316], [8.03, 8.326, 7.532], [3.389, 4.26, 10.385], [1.516, 6.285, 6.114], [3.542, 9.214, 10.412], [0.711, 0.478, 11.591], [4.183, 9.732, 8.031], [6.967, 0.962, 12.022], [0.881, 2.665, 5.898], [4.234, 6.1, 5.975], [9.236, 8.769, 9.872], [3.252, 8.196, 12.954], [2.22, 0.078, 12.128], [2.572, 5.642, 9.921], [3.01, 3.944, 6.505], [10.464, 6.344, 6.654], [6.355, 4.455, 5.291], [4.367, 0.51, 7.068], [10.207, 4.554, 12.388], [0.617, 0.791, 9.981], [6.296, 6.311, 9.137], [2.219, 2.569, 6.817], [7.271, 3.165, 5.705], [0.381, 2.156, 9.087], [5.354, 7.624, 9.143], [9.401, 7.14, 5.648], [5.075, 1.674, 7.971], [1.779, 10.144, 18.913], [9.216, 10.04, 24.511], [9.2, 2.258, 19.406], [3.987, 9.916, 20.562], [5.716, 8.576, 23.118], [9.298, 5.799, 20.788], [2.216, 0.799, 22.931], [2.217, 3.324, 23.119], [7.466, 0.833, 24.887], [7.5, 8.645, 19.765], [3.542, 7.543, 17.193], [7.436, 9.946, 21.228], [7.465, 7.458, 23.407], [3.964, 6.084, 24.879], [4.011, 7.147, 21.245], [3.952, 3.708, 18.832], [2.216, 10.041, 24.512], [3.967, 8.892, 24.939], [9.214, 0.793, 22.928], [5.64, 0.676, 20.863], [7.392, 1.972, 21.191], [7.575, 4.728, 20.762], [0.498, 4.686, 20.978], [5.812, 4.676, 18.959], [7.277, 3.166, 19.442], [3.966, 0.834, 24.882], [2.216, 8.574, 23.12], [0.954, 2.248, 17.547], [5.717, 6.05, 22.926], [2.27, 5.893, 20.762], [3.966, 2.209, 23.412], [9.216, 3.319, 23.123], [5.716, 4.793, 24.508], [7.463, 3.643, 24.937], [3.964, 7.46, 23.409], [0.593, 3.252, 19.391], [7.465, 8.892, 24.934], [3.898, 8.54, 19.054], [3.971, 1.759, 21.458], [0.467, 3.64, 24.937], [5.436, 2.172, 19.47], [5.717, 10.042, 24.511], [9.218, 8.571, 23.119], [0.463, 6.082, 24.887], [9.244, 0.715, 20.804], [6.282, 0.339, 15.959], [9.219, 6.043, 22.927], [2.278, 0.698, 20.835], [2.21, 6.048, 22.929], [3.966, 3.643, 24.937], [1.951, 0.354, 15.889], [0.401, 8.612, 19.594], [0.465, 7.454, 23.413], [2.191, 7.504, 19.468], [5.693, 5.944, 20.683], [9.17, 9.814, 19.287], [0.466, 8.89, 24.939], [7.465, 6.084, 24.879], [6.393, 10.273, 18.931], [2.216, 4.792, 24.51], [7.465, 2.206, 23.413], [0.383, 7.244, 21.227], [2.119, 4.726, 18.992], [0.466, 2.206, 23.411], [5.716, 3.326, 23.117], [7.435, 7.218, 21.269], [3.988, 4.694, 20.699], [0.526, 1.994, 21.166], [5.718, 0.8, 22.93], [9.216, 4.791, 24.511], [0.464, 0.831, 24.883], [0.491, 10.004, 21.086], [2.798, 6.104, 16.357], [0.18, 8.058, 17.562], [2.517, 2.197, 19.464], [6.521, 4.243, 15.339], [5.696, 0.968, 17.504], [9.691, 4.836, 18.742], [8.474, 6.432, 16.418], [9.901, 6.357, 17.451], [5.676, 8.282, 15.132], [3.297, 6.324, 14.576], [9.092, 7.246, 19.307], [0.927, 5.66, 16.399], [1.917, 3.076, 14.529], [4.093, 10.142, 17.777], [3.812, 4.683, 16.915], [5.717, 7.585, 19.279], [2.384, 0.923, 17.49], [7.051, 2.381, 17.538], [9.351, 0.329, 16.444], [4.026, 2.109, 17.218]]}, "structure_after_r2SCAN": {"cell_angstrom": [10.5, 10.5, 30.0], "elements": "O Si O O O O O O O O O O O Si Si Si O O Si Si O O O O Si Si O Si Si O Si O Si O O O O Si O Si Si O O O Si O O O O O Si O O O O O O O Si O Si O Si O O Si Si Si Si O O O O Hf O O O Hf O O O Hf O O Hf O O Hf Hf O O Hf O O O O Hf O O O O Hf Hf O Hf O Hf Hf O Hf O O O Hf O O Hf O O Hf O O O Hf Hf O Hf O O O O Hf Hf O O Hf O O O O O Hf O O Nb O O Cs Nb O O Nb Cs O O O Cs O O O Nb O Cs O", "tags": "10011000111011110011001000001110011011000111110101101001111000011100110012112122211122112221111112212122222121121222112122112111221221122111222111111111111111111111", "positions_angstrom": [[7.648, 8.928, 11.968], [8.002, 7.991, 5.947], [7.133, 3.147, 7.318], [7.886, 6.597, 9.406], [0.992, 5.694, 10.321], [8.863, 3.274, 5.41], [6.727, 7.056, 5.56], [1.797, 2.548, 8.397], [9.808, 7.192, 11.894], [4.417, 5.348, 12.578], [3.254, 6.713, 10.938], [3.029, 1.208, 6.483], [10.196, 9.827, 12.027], [6.444, 10.017, 11.61], [9.842, 3.204, 11.672], [3.219, 6.594, 12.759], [7.755, 9.486, 5.285], [6.931, 1.698, 5.061], [4.769, 4.554, 11.209], [3.465, 9.545, 11.981], [6.109, 5.636, 7.693], [7.339, 0.576, 7.421], [10.299, 3.256, 10.134], [2.779, 5.827, 8.299], [5.842, 5.8, 6.106], [6.678, 1.872, 8.188], [9.803, 2.257, 7.866], [6.895, 0.259, 5.863], [4.786, 9.107, 9.381], [1.634, 6.135, 12.837], [0.41, 5.971, 11.828], [10.271, 7.116, 8.078], [10.006, 3.238, 6.547], [5.021, 9.948, 12.413], [5.546, 3.16, 11.637], [5.298, 10.439, 5.865], [5.874, 5.3, 10.295], [6.93, 2.397, 11.275], [10.113, 4.796, 6.993], [2.876, 5.554, 6.699], [8.895, 7.682, 8.736], [7.098, 2.162, 9.692], [8.233, 3.163, 11.845], [6.06, 9.919, 10.029], [9.214, 8.654, 11.476], [0.145, 1.906, 12.316], [8.03, 8.326, 7.532], [3.394, 4.257, 10.36], [1.516, 6.285, 6.114], [3.551, 9.273, 10.395], [0.71, 0.52, 11.59], [4.183, 9.732, 8.031], [7.041, 0.957, 11.979], [0.881, 2.665, 5.898], [4.234, 6.1, 5.975], [9.254, 8.771, 9.862], [3.221, 8.255, 12.872], [2.229, 0.158, 12.087], [2.59, 5.658, 9.923], [3.01, 3.944, 6.505], [10.464, 6.344, 6.654], [6.355, 4.455, 5.291], [4.367, 0.51, 7.068], [10.214, 4.596, 12.377], [0.587, 0.811, 9.977], [6.302, 6.316, 9.134], [2.219, 2.569, 6.817], [7.271, 3.165, 5.705], [0.377, 2.172, 9.091], [5.358, 7.625, 9.145], [9.401, 7.14, 5.648], [5.075, 1.674, 7.971], [2.296, 10.453, 18.398], [9.829, 10.266, 23.96], [9.831, 2.44, 18.827], [4.566, 10.173, 20.059], [6.329, 8.803, 22.567], [9.897, 6.007, 20.256], [2.829, 1.026, 22.38], [2.83, 3.551, 22.568], [8.079, 1.06, 24.336], [8.118, 8.869, 19.257], [4.134, 7.537, 16.942], [8.056, 10.168, 20.712], [8.078, 7.684, 22.856], [4.577, 6.31, 24.328], [4.664, 7.393, 20.676], [4.61, 3.892, 18.307], [2.829, 10.268, 23.961], [4.58, 9.118, 24.388], [9.827, 1.02, 22.377], [6.239, 0.907, 20.329], [8.013, 2.195, 20.619], [8.178, 4.919, 20.268], [1.163, 4.921, 20.329], [6.47, 4.871, 18.423], [7.926, 3.377, 18.886], [4.579, 1.06, 24.332], [2.829, 8.801, 22.569], [1.58, 2.485, 16.96], [6.33, 6.277, 22.375], [2.877, 6.157, 20.222], [4.579, 2.435, 22.861], [9.829, 3.546, 22.572], [6.329, 5.019, 23.957], [8.076, 3.87, 24.387], [4.577, 7.686, 22.858], [1.143, 3.464, 18.778], [8.078, 9.118, 24.383], [4.571, 8.714, 18.635], [4.58, 2.025, 20.89], [1.08, 3.867, 24.387], [6.059, 2.38, 18.906], [6.33, 10.269, 23.96], [9.83, 8.797, 22.569], [1.076, 6.308, 24.337], [9.859, 0.921, 20.264], [6.87, 0.379, 15.469], [9.832, 6.27, 22.376], [2.873, 0.968, 20.288], [2.823, 6.274, 22.378], [4.58, 3.869, 24.386], [2.55, 0.483, 15.374], [0.996, 8.843, 19.071], [1.078, 7.681, 22.862], [2.796, 7.836, 19.061], [6.344, 6.139, 20.146], [9.764, 10.034, 18.737], [1.08, 9.117, 24.388], [8.078, 6.311, 24.328], [6.949, 10.438, 18.443], [2.828, 5.018, 23.96], [8.078, 2.433, 22.862], [0.959, 7.455, 20.691], [2.768, 5.122, 18.261], [1.079, 2.432, 22.861], [6.329, 3.552, 22.566], [8.062, 7.421, 20.733], [4.569, 4.95, 20.102], [1.122, 2.237, 20.594], [6.332, 1.026, 22.379], [9.829, 5.018, 23.96], [1.077, 1.058, 24.332], [1.083, 10.228, 20.572], [3.21, 6.093, 16.3], [0.839, 8.179, 17.05], [3.106, 2.505, 18.912], [7.123, 4.473, 14.919], [6.294, 1.112, 16.97], [10.14, 5.001, 18.237], [8.971, 6.729, 15.872], [10.38, 6.56, 16.936], [6.104, 8.227, 14.963], [3.469, 6.444, 14.46], [9.687, 7.455, 18.78], [1.31, 5.652, 16.024], [2.461, 3.239, 14.098], [4.664, 10.286, 17.292], [4.483, 4.753, 16.4], [6.391, 7.759, 18.753], [2.99, 1.106, 16.95], [7.664, 2.512, 16.987], [9.966, 0.458, 15.836], [4.651, 2.231, 16.648]]}, "run_times": ["melt and quench of 2 cells with the learned potential PET-MAD, 64 runs (164 atoms): 2,175 to 7,073 s each on 4 vCPUs (AMD EPYC, Intel Xeon).", "r²SCAN relaxation, 127 runs (164 atoms): 113 to 1,420 s each on 16 vCPUs (AMD EPYC, Intel Xeon).", "HSE06 single point, 4 runs (164 atoms): 481 to 994 s each on 16 vCPUs (AMD EPYC, Intel Xeon)."]}